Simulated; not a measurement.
{"formula": "C24H22N2O22V2", "space_group": "P-1", "property": "magnetic ground state among collinear orders", "method": {"name": "r²SCAN+rVV10", "program": "dft", "known_error": "On insulators without a U in our tests, it told rightly whether a magnet has a net moment or is an antiferromagnet in 124 of 135, missed measured ordered moments by 0.4 μB on average, and gave an order to 9 of 22 that really have none. Its competing phases and elements may have used any of our builds. Put on one zero, their energies agreed within 0.13 meV per atom in nine of ten, but about one magnetic run in fifty ended in another state."}, "notes": ["The formula unit of a net moment is VC₁₂O₁₁NH₁₁.", "The moments are spins alone, and a site's is that within a sphere whose radius is about 0.4 of its atom's shortest bond.", "Without a U, the gap in r²SCAN+rVV10 of a compound with moments on an open d shell can be several times too narrow."], "caution": "Some of these results are doubtful; see the notes after them.", "values": {"magnetic_order": "antiferromagnetic", "kind_of_order_is_decided_in_this_method": false, "net_moment_μB_per_formula_unit": 0.0, "site_moments_μB": {"V": [1.51, -1.51]}, "list_of_orders": [{"order": "spins opposed in none of the V–V pairs at 5.16 Å, none at 6.16 Å, all at 7.12 Å and none at 7.84 Å", "energy_meV_per_magnetic_atom": -0.5}, {"order": "spins opposed in none of the V–V pairs at 5.16 Å, none at 6.16 Å, none at 7.12 Å and all at 7.84 Å", "energy_meV_per_magnetic_atom": -0.5}, {"order": "spins opposed in none of the V–V pairs at 5.16 Å, all at 6.16 Å, all at 7.12 Å and none at 7.84 Å", "energy_meV_per_magnetic_atom": -0.5}, {"order": "spins opposed in none of the V–V pairs at 5.16 Å, all at 6.16 Å, none at 7.12 Å and all at 7.84 Å", "energy_meV_per_magnetic_atom": -0.4}, {"order": "spins opposed in all of the V–V pairs at 5.16 Å, none at 6.16 Å, none at 7.12 Å and none at 7.84 Å", "energy_meV_per_magnetic_atom": -0.4}, {"order": "the ground state's order (spins opposed in all of the V–V pairs at 5.16 Å, all at 6.16 Å, all at 7.12 Å and all at 7.84 Å)", "energy_meV_per_magnetic_atom": -0.3}, {"order": "parallel spins", "energy_meV_per_magnetic_atom": 0}]}, "structure": {"cell": {"a": 7.885, "b": 9.644, "c": 9.775, "alpha": 101.72, "beta": 108.77, "gamma": 91.39}, "sites": [["N", "2i", 0.1321, 0.2212, 0.4145], ["H", "2i", 0.087, 0.758, 0.0979], ["H", "2i", 0.1233, 0.0846, 0.7643], ["H", "2i", 0.1299, 0.3692, 0.7145], ["H", "2i", 0.2239, 0.653, 0.8019], ["H", "2i", 0.3001, 0.3222, 0.8372], ["H", "2i", 0.3084, 0.1301, 0.157], ["H", "2i", 0.3279, 0.9134, 0.8812], ["H", "2i", 0.3571, 0.7789, 0.5033], ["H", "2i", 0.3807, 0.9063, 0.1691], ["H", "2i", 0.4075, 0.6323, 0.5465], ["H", "2i", 0.5002, 0.0185, 0.2973], ["V", "2i", 0.3749, 0.2956, 0.5856], ["C", "2i", 0.0277, 0.3129, 0.3512], ["C", "2i", 0.0481, 0.6453, 0.0514], ["C", "2i", 0.0843, 0.9711, 0.7358], ["C", "2i", 0.0797, 0.0824, 0.3725], ["C", "2i", 0.1275, 0.4029, 0.038], ["C", "2i", 0.1401, 0.7307, 0.7553], ["C", "2i", 0.1199, 0.4596, 0.4065], ["C", "2i", 0.1749, 0.5496, 0.0899], ["C", "2i", 0.1966, 0.8756, 0.7995], ["C", "2i", 0.2171, -0.0004, 0.456], ["C", "2i", 0.261, 0.2947, 0.0658], ["C", "2i", 0.3511, 0.6057, 0.2015], ["O", "2i", 0.0575, 0.5626, 0.3585], ["O", "2i", 0.1946, 0.8688, 0.4311], ["O", "2i", 0.2217, 0.2069, 0.1389], ["O", "2i", 0.2345, 0.3127, 0.7311], ["O", "2i", 0.274, 0.4664, 0.5085], ["O", "2i", 0.3545, 0.079, 0.553], ["O", "2i", 0.3833, 0.2867, 1.0134], ["O", "2i", 0.4072, 0.7367, 0.2335], ["O", "2i", 0.4203, 0.0073, 0.1956], ["O", "2i", 0.4473, 0.5265, 0.2762], ["O", "2i", 0.4614, 0.7241, 0.5435]], "relaxed_in": "r²SCAN+rVV10", "starting_structure": "a measured one from the Crystallography Open Database"}, "ground_state": {"method": "r²SCAN+rVV10", "program": "dft", "energy_above_hull_meV_per_atom": 129}, "notes_on_the_results": {"notes": ["By their coarse meshes of k-points, the list's energies can be several meV off.", "The lowest orders that were compared lie within 1 meV per magnetic atom of each other, so in this method the crystal would order only below about 10 K, if at all, unless other pairs of spins couple more strongly.", "Its volume ends 6% smaller than in the measured structure from which it began. The calculation leaves out thermal and zero-point expansion.", "The magnetic order is undecided, since the lowest states are too close to rank with confidence. One of them has a net moment of 2.0 μB per formula unit, and the values are for another. Spins are opposed in all of the V–V pairs at 5.16 Å and in all at 6.16 Å. The spins form alternating (010) layers, 3.8 to 5.6 Å apart.", "This is the lowest state found from 17 collinear starts. The list's distances and energies, per V, are from rougher runs with fewer k-points, on the structure relaxed from parallel spins. With the full k-points, and relaxed only where that promised a gain, this state lies 0.3 meV per V below parallel spins. Relaxing this order promised next to no gain, so its structure is the one to which the parallel start relaxed. The order that is lowest in the list has no final run to set against this one, so the pattern of the opposed spins is in doubt. The gap depends on the order: in r²SCAN+rVV10 and on the same k-points, another state, with a net moment of 2.0 μB per formula unit, has a gap that is 0.07 eV narrower. The list leaves out further states, from −0.4 up."]}}